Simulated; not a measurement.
{"formula": "CoFeAlO4", "space_group": "P4_1", "property": "orbital make-up of the electronic states", "method": {"name": "r²SCAN+U (U = 2.3 eV on Co and 2.5 eV on Fe), with Löwdin's projections of the states", "program": "our DFT code", "known_error": "In our tests on eleven compounds of Cr to Ni, VASP's U, which acts on other orbitals than our DFT code's, gave the d states 1 to 9 points more of the valence edge, in one made the lowest empty state another band's, and moved the d states' centre up by up to 0.4 eV and the anion's p down by up to 0.6 in the five where those were compared, while another choice of orbitals often changes a share by 10 to 60% of itself."}, "notes": ["Our DFT code projects the states on free atoms' orbitals, made orthogonal by Löwdin's method, and our own script averages over energy, so counts and shares are approximate.", "A shell's centre is the mean energy of the middle 80% of its filled states, over all its element's atoms, and its marks are the means around their 10% and 90% points. Its count includes its share of the bonds, so a formally empty shell has one too.", "What a shell has below the lowest energy that is counted, as in the 2s bands of N, O and F, is left out, so its count can be short.", "Energies are from the valence-band top, and states are counted down to −12 eV. A shell may have gaps between its marks, so its centre is a mean and needn't be a level. Weight in a distant band can pull a mark far out, and the centre too.", "The U lowers the filled states of the shell that it acts on and raises the empty ones, so these figures depend on its size.", "The shares of the highest filled and the lowest empty state are means over any states that are degenerate with them. Those within 0.3 eV can differ, since a flatter band nearby can outweigh that state.", "The rest of the states lies in shells that aren't named, such as most elements' outer s, or in no orbital, as between the atoms. Most metals' empty p shells aren't projected on, so their neighbours' counts and shares take in part of that weight.", "The remaining notes are on the crystal's structure and ground state.", "In our tests on oxides, the gap in r²SCAN with a U missed measured ones by 0.5 eV on average, and was about as often too wide as too narrow.", "r²SCAN+U can choose the wrong magnetic order, or give one to a crystal that really has none.", "With a U, an order of the d orbitals can distort a crystal far more than it really does."], "caution": "The crystal's structure or ground state is in some doubt; see the notes after the results.", "values": {"filled_shells": {"Co 3d": {"electrons_per_atom": 7.2, "centre_eV": -2.59, "lower_mark_eV": -5.4, "upper_mark_eV": -0.3}, "Fe 3d": {"electrons_per_atom": 5.6, "centre_eV": -6.27, "lower_mark_eV": -7.7, "upper_mark_eV": -2.5}, "Al 3p": {"electrons_per_atom": 0.7, "centre_eV": -4.57, "lower_mark_eV": -6.7, "upper_mark_eV": -1.9}, "O 2p": {"electrons_per_atom": 5.2, "centre_eV": -3.54, "lower_mark_eV": -6.2, "upper_mark_eV": -1.1}}, "shares_within_0.3_eV_of_the_valence_band_top_percent": {"Co 3d": 60, "O 2p": 36, "Fe 3d": 3, "the rest": 1}, "shares_within_0.3_eV_of_the_conduction_band_bottom_percent": {"Fe 3d": 87, "O 2p": 6, "Co 3d": 5, "the rest": 2}, "shares_of_the_highest_filled_state_percent": {"Co 3d": 71, "O 2p": 26, "Fe 3d": 2, "the rest": 1}, "shares_of_the_lowest_empty_state_percent": {"Fe 3d": 88, "O 2p": 5, "Co 3d": 4, "the rest": 3}, "other_spins_edge_below_the_valence_band_top_eV": 0.02, "other_spins_edge_above_the_conduction_band_bottom_eV": 1.94, "top_and_bottom_have_opposite_spins": false}, "structure": {"cell": {"a": 5.853, "c": 8.244}, "sites": [["Co", "4a", 0.001, 0.2431, 0], ["Fe", "4a", 0.2402, 0.4994, 0.7524], ["Al", "4a", 0.2539, 0.2556, 0.3764], ["O", "4a", 0.0003, 0.2569, 0.2553], ["O", "4a", 0.003, 0.74, 0.2476], ["O", "4a", 0.256, 0.5048, 0.5054], ["O", "4a", 0.2601, 0.498, 0.9967]], "relaxed_in": "r²SCAN+U (U = 2.3 eV on Co and 2.5 eV on Fe)", "starting_structure": "a calculated one from the Open Quantum Materials Database"}, "ground_state": {"method": "r²SCAN+U", "program": "our DFT code", "energy_above_hull_meV_per_atom": 67, "magnetic_order": "ferromagnetic"}, "notes_on_the_results": {"notes": ["The remaining notes are on the crystal's structure and ground state.", "The crystal's structure is within 0.1 Å of space group P4_122.", "The crystal's relaxation began in space group P4_122 with 28 atoms in the primitive cell, and didn't keep that symmetry.", "The electrons with a U may settle in several states, and this is the lowest that a search found in this cell."]}, "run_times": {"this_property": ["Our DFT code, r²SCAN+U single point with density of states (28 atoms, 75 k-points, 700-point k-mesh for the density of states, spin-polarised): 2.9 min on 16 vCPUs (Intel Xeon)."]}}